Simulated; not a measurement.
{"material": "amorphous B₀.₇Hf₀.₃O₁N₀.₄₃ on monolayer MoS₂", "family": "amorphous insulators on monolayer channels", "design": {"channel": "MoS2", "host": "B", "guest": "Hf", "share": 0.3, "nitrogen": 0.3}, "what": "one periodic stack of amorphous B₀.₇Hf₀.₃O₁N₀.₄₃ and monolayer MoS₂, with two interfaces", "formula": "Hf17Mo12B39H8N25O59S24", "method": "A stack is periodic, with one perfect trigonal prismatic sheet of 12 formula units between the two faces of a film of the insulator. The film was melted and quenched alone by the learned potential PET-MAD, with every mass set to 25 u, and four hydrogens on each face, which extra anions balance (two H₂O in an oxide). Restraints kept it within 21 Å, the anions apart, and each hydrogen on an anion near its face. That potential, with D3's dispersion, laid the sheet on the film and set the stack's height. Then r²SCAN+rVV10 relaxed its atoms for up to about eight steps at Γ, and r²SCAN at one other k-point lined up the sheet and the film's middle by the potentials at their atoms. The insulator's edges are medians over 6 cells of the glass alone, which PET-MAD quenched and r²SCAN relaxed. They are from PBE0 with 1/ε∞ of exact exchange, in one snapshot of PET-MAD's zero-point and 300 K vibrations. The sheet is cut from the 2H crystal, as r²SCAN+rVV10 relaxes that. Its edges are the free sheet's in HSE06, each moved as spin–orbit coupling moves r²SCAN's. The code is our DFT code, but for the crystal, the spin–orbit shifts and the glass's ε∞, which are VASP's.", "check_against_measurements": {"summary": "This method failed its check, against 20 barriers for holes by photoemission on MoS₂ and WS₂ of one or more layers. A change of insulator was 1.31 eV off (root mean square), where 0.5 was allowed and predicting no change gives 1.28. The values were 1.0 eV off, and the worst, one each of TiO₂ and ZnO, 2.5 eV. Three changes of channel on silica were 0.95 eV off, against 0.57. Six conduction edges by internal photoemission were from 0.4 eV too low to 1.4 eV too high. These figures are from before hydrogen was tethered to the anions in the melt. The channel's gap, which the barrier for electrons subtracts, is unchecked, as are the density, the permittivity and the bonds.", "properties": {}}, "caveats": ["The barriers rest on the dipoles of the film's faces, which the potential and the assumed amount of hydrogen set, and the standard errors leave that out. The potential feels no long-range field, and nothing keeps a film unpolarised. So a stack's barriers are for the film's middle, between faces whose own can differ by 2 eV. An insulator that is grown on a sheet may meet it quite differently, and its screening of the sheet's gap isn't included.", "A stack has a gap if r²SCAN gives it over 0.3 eV at its one k-point. The others are averaged in, and the mean is unsound if they are the majority.", "By our own rule, a cell is partly crystallised if its cations' strongest Bragg peak is over half a perfect crystal's. Glassy ones have 0.15 to 0.4 of it, and some lie between.", "The hybrid's gaps of these glasses can miss those of real films by about 2 eV either way. Silica's is 9.9 eV against a measured 8.9 (Afanas'ev and Stesmans, 2000).", "The quick quench leaves defects in some films, such as molecules of water, or silicon with under four anions."], "this_stack": {"electron_barrier_ev": 1.918, "hole_barrier_ev": 2.42, "r2scan_gap_at_one_k_point_ev": 1.199}, "mean_of_all_stacks": {"electron_barrier_ev": 2.677, "hole_barrier_ev": 1.661, "percent_with_a_gap": 100.0}, "partly_crystallised": false, "strongest_bragg_peak_of_the_cations": 0.155, "closest_pair_across_without_hydrogen": {"atoms": "S–O", "angstrom": 3.12}, "hydrogens_on_no_anion": 0, "oxygens_with_two_or_more_hydrogens": 0, "quench_ps": 14.7, "structure_from_learned_potential": {"lattice_angstrom": [[11.0, 0.0, 0.0], [-5.5, 9.526, 0.0], [0.0, 0.0, 27.955]], "sites_fractional": [["Mo", 0.1704, 0.6741, 0.0535], ["S", 0.8373, 0.34, 0.9976], ["S", 0.8376, 0.3415, 0.1087], ["Mo", 0.3364, 0.0075, 0.0541], ["S", 0.0047, 0.6755, 0.9976], ["S", 0.0033, 0.6732, 0.1086], ["Mo", 0.1697, 0.1746, 0.0545], ["S", 0.8373, 0.842, 0.9982], ["S", 0.8362, 0.8405, 0.1095], ["Mo", 0.3366, 0.5076, 0.0533], ["S", 0.0041, 0.174, 0.9985], ["S", 0.0033, 0.1754, 0.1098], ["Mo", 0.5033, 0.8413, 0.0537], ["S", 0.1703, 0.5076, 0.9979], ["S", 0.1708, 0.5081, 0.109], ["Mo", 0.5029, 0.3409, 0.0532], ["S", 0.1696, 0.0084, 0.9989], ["S", 0.1694, 0.0074, 0.1099], ["Mo", 0.6702, 0.6753, 0.0533], ["S", 0.3353, 0.34, 0.998], ["S", 0.3377, 0.3425, 0.1094], ["Mo", 0.8378, 0.008, 0.0542], ["S", 0.5033, 0.6744, 0.9978], ["S", 0.5029, 0.6749, 0.1085], ["Mo", 0.6705, 0.1748, 0.0536], ["S", 0.3368, 0.8416, 0.9983], ["S", 0.3363, 0.8407, 0.1095], ["Mo", 0.8376, 0.5074, 0.0527], ["S", 0.5028, 0.1734, 0.9979], ["S", 0.5042, 0.1755, 0.1092], ["Mo", 0.0029, 0.8408, 0.0539], ["S", 0.6699, 0.5081, 0.9975], ["S", 0.6711, 0.5087, 0.108], ["Mo", 0.0041, 0.3409, 0.0536], ["S", 0.672, 0.0086, 0.9988], ["S", 0.6701, 0.0084, 0.1095], ["B", 0.842, 0.2503, 0.4529], ["O", 0.6577, 0.9775, 0.5627], ["O", 0.0023, 0.2991, 0.5696], ["N", 0.4237, 0.922, 0.3817], ["N", 0.1749, 0.213, 0.777], ["B", 0.7101, 0.3143, 0.7439], ["Hf", 0.8248, 0.3967, 0.656], ["B", 0.7274, 0.1326, 0.6798], ["Hf", 0.8797, 0.4948, 0.3635], ["N", 0.566, 0.6467, 0.2168], ["O", 0.9353, 0.5255, 0.8387], ["O", 0.0258, 0.772, 0.8494], ["O", 0.8643, 0.605, 0.2185], ["O", 0.9082, 0.1926, 0.4264], ["B", 0.5915, 0.8552, 0.6819], ["B", 0.4543, 0.0109, 0.2494], ["N", 0.479, 0.1475, 0.2371], ["O", 0.806, 0.2182, 0.4987], ["O", 0.3875, 0.7599, 0.5042], ["N", 0.4265, 0.5139, 0.6606], ["B", 0.5467, 0.933, 0.3587], ["O", 0.4633, 0.4788, 0.7569], ["Hf", 0.4188, 0.6355, 0.3795], ["O", 0.6694, 0.9926, 0.6881], ["O", 0.5557, 0.7788, 0.6368], ["O", 0.1176, 0.9775, 0.7369], ["N", 0.2879, 0.9633, 0.6148], ["O", 0.9202, 0.4759, 0.5936], ["N", 0.2698, 0.0835, 0.4478], ["N", 0.1633, 0.421, 0.736], ["O", 0.3714, 0.6561, 0.819], ["B", 0.856, 0.5688, 0.7479], ["B", 0.2447, 0.8318, 0.5944], ["B", 0.4842, 0.4833, 0.5524], ["B", 0.1192, 0.5129, 0.7168], ["B", 0.6501, 0.1903, 0.3425], ["B", 0.4615, 0.6712, 0.2234], ["O", 0.018, 0.4745, 0.3201], ["O", 0.0283, 0.7575, 0.486], ["N", 0.3859, 0.3768, 0.5838], ["O", 0.5082, 0.6199, 0.555], ["B", 0.1354, 0.0346, 0.4707], ["O", 0.5569, 0.9718, 0.25], ["B", 0.3008, 0.0691, 0.861], ["Hf", 0.2835, 0.1481, 0.5837], ["N", 0.4024, 0.1495, 0.8325], ["N", 0.1692, 0.9896, 0.5206], ["O", 0.3168, 0.9261, 0.2643], ["B", 0.1473, 0.8346, 0.8746], ["Hf", 0.9145, 0.3315, 0.265], ["N", 0.1133, 0.3533, 0.2562], ["B", 0.9564, 0.6304, 0.4624], ["O", 0.9473, 0.6869, 0.3279], ["O", 0.0907, 0.794, 0.2187], ["N", 0.1369, 0.1384, 0.2309], ["O", 0.7073, 0.4975, 0.3746], ["O", 0.304, 0.5963, 0.4392], ["Hf", 0.3564, 0.0715, 0.3832], ["O", 0.5255, 0.54, 0.3953], ["O", 0.1954, 0.9793, 0.886], ["O", 0.3286, 0.3267, 0.2657], ["O", 0.2722, 0.6925, 0.3453], ["B", 0.0632, 0.7775, 0.3458], ["N", 0.0247, 0.0551, 0.4581], ["B", 0.9667, 0.1215, 0.4423], ["O", 0.0669, 0.1632, 0.7077], ["B", 0.2866, 0.638, 0.482], ["B", 0.1085, 0.8365, 0.5224], ["B", 0.5817, 0.4869, 0.3643], ["O", 0.5596, 0.2039, 0.3717], ["B", 0.5665, 0.2761, 0.6225], ["O", 0.64, 0.2337, 0.5946], ["N", 0.1865, 0.8594, 0.3647], ["O", 0.1348, 0.7684, 0.5601], ["O", 0.7754, 0.3543, 0.2223], ["B", 0.5293, 0.3229, 0.5062], ["N", 0.4153, 0.1944, 0.5249], ["N", 0.9682, 0.671, 0.7688], ["O", 0.6723, 0.2665, 0.7878], ["O", 0.8142, 0.3454, 0.4302], ["Hf", 0.2081, 0.5588, 0.2852], ["Hf", 0.4073, 0.8286, 0.8485], ["O", 0.2054, 0.4236, 0.612], ["O", 0.3768, 0.413, 0.86], ["O", 0.3075, 0.8911, 0.793], ["O", 0.767, 0.3088, 0.324], ["O", 0.1152, 0.1715, 0.5969], ["B", 0.4946, 0.659, 0.6694], ["N", 0.3479, 0.5123, 0.319], ["N", 0.6896, 0.2216, 0.7045], ["B", 0.5969, 0.5478, 0.2169], ["Hf", 0.37, 0.3095, 0.8041], ["N", 0.5274, 0.739, 0.7138], ["O", 0.5723, 0.8239, 0.3611], ["B", 0.9752, 0.6544, 0.8208], ["O", 0.2133, 0.6566, 0.7259], ["Hf", 0.4919, 0.7865, 0.5634], ["Hf", 0.7762, 0.1785, 0.5678], ["N", 0.0568, 0.5535, 0.2295], ["O", 0.1638, 0.5531, 0.5088], ["O", 0.2303, 0.7819, 0.8842], ["Hf", 0.4805, 0.0905, 0.7671], ["N", 0.4311, 0.199, 0.6458], ["Hf", 0.5165, 0.3969, 0.6962], ["Hf", 0.1903, 0.84, 0.7368], ["O", 0.803, 0.1223, 0.2625], ["B", 0.3963, 0.4225, 0.3038], ["B", 0.3673, 0.0418, 0.657], ["O", 0.9962, 0.6104, 0.4196], ["Hf", 0.1127, 0.5368, 0.5749], ["B", 0.0074, 0.6526, 0.2222], ["B", 0.2922, 0.8167, 0.3638], ["O", 0.54, 0.8702, 0.8981], ["B", 0.1296, 0.2787, 0.7401], ["O", 0.2794, 0.1265, 0.3308], ["N", 0.6379, 0.0567, 0.3306], ["B", 0.1027, 0.2843, 0.5927], ["B", 0.7636, 0.4673, 0.2189], ["O", 0.0041, 0.4818, 0.6897], ["B", 0.312, 0.0896, 0.4962], ["N", 0.3691, 0.9846, 0.7027], ["O", 0.5658, 0.984, 0.8046], ["B", 0.6716, 0.0476, 0.2798], ["O", 0.647, 0.4173, 0.638], ["B", 0.3444, 0.441, 0.619], ["O", 0.8327, 0.527, 0.4834], ["B", 0.7506, 0.4003, 0.4628], ["O", 0.8231, 0.2001, 0.643], ["O", 0.443, 0.2454, 0.743], ["N", 0.7452, 0.4605, 0.726], ["Hf", 0.3637, 0.5927, 0.7546], ["O", 0.6156, 0.3116, 0.4732], ["B", 0.1172, 0.0989, 0.7408], ["O", 0.5566, 0.4537, 0.5188], ["O", 0.2945, 0.7347, 0.6006], ["B", 0.1813, 0.2752, 0.2498], ["Hf", 0.287, 0.103, 0.2628], ["O", 0.6249, 0.4484, 0.2168], ["O", 0.3558, 0.6827, 0.2303], ["O", 0.515, 0.4239, 0.3214], ["H", 0.5742, 0.2236, 0.2263], ["H", 0.1025, 0.5457, 0.1988], ["H", 0.0393, 0.0806, 0.2176], ["H", 0.1874, 0.8259, 0.2299], ["H", 0.3822, 0.481, 0.8825], ["H", 0.9439, 0.5227, 0.873], ["H", 0.5921, 0.9062, 0.9273], ["H", 0.6596, 0.0402, 0.8169]]}, "structure_after_r2scan": {"lattice_angstrom": [[11.0, 0.0, 0.0], [-5.5, 9.526, 0.0], [0.0, 0.0, 27.955]], "sites_fractional": [["Mo", 0.204, 0.7135, 0.055], ["S", 0.8708, 0.3794, 0.9986], ["S", 0.8709, 0.3805, 0.1104], ["Mo", 0.3705, 0.047, 0.0559], ["S", 0.0382, 0.7149, 0.9988], ["S", 0.0361, 0.7116, 0.1103], ["Mo", 0.2036, 0.2133, 0.0563], ["S", 0.871, 0.8807, 0.9996], ["S", 0.8704, 0.8799, 0.1116], ["Mo", 0.3702, 0.5463, 0.0555], ["S", 0.0378, 0.2126, 0.9998], ["S", 0.0364, 0.2139, 0.1118], ["Mo", 0.5364, 0.8801, 0.0555], ["S", 0.2044, 0.5467, 0.9993], ["S", 0.2032, 0.5464, 0.1111], ["Mo", 0.5369, 0.3799, 0.0551], ["S", 0.2041, 0.0479, 0.0004], ["S", 0.2035, 0.046, 0.1121], ["Mo", 0.7041, 0.7141, 0.0552], ["S", 0.3692, 0.3791, 0.9998], ["S", 0.3714, 0.3804, 0.1119], ["Mo", 0.8706, 0.0467, 0.0556], ["S", 0.5365, 0.7127, 0.9998], ["S", 0.537, 0.7139, 0.111], ["Mo", 0.7037, 0.2137, 0.0549], ["S", 0.3704, 0.8812, 0.9997], ["S", 0.3698, 0.8795, 0.1117], ["Mo", 0.8708, 0.5465, 0.0542], ["S", 0.5359, 0.2128, 0.9994], ["S", 0.5386, 0.2145, 0.1112], ["Mo", 0.0372, 0.8802, 0.0555], ["S", 0.7029, 0.5469, 0.9989], ["S", 0.7053, 0.5472, 0.1101], ["Mo", 0.0371, 0.3798, 0.055], ["S", 0.7039, 0.046, 0.9996], ["S", 0.7034, 0.0474, 0.1113], ["B", 0.8308, 0.2386, 0.4526], ["O", 0.6519, 0.9641, 0.5631], ["O", 0.9961, 0.288, 0.5689], ["N", 0.415, 0.9158, 0.3785], ["N", 0.1758, 0.1949, 0.7768], ["B", 0.706, 0.298, 0.7435], ["Hf", 0.8187, 0.3803, 0.6559], ["B", 0.7203, 0.1162, 0.6794], ["Hf", 0.8685, 0.4842, 0.3622], ["N", 0.5755, 0.6652, 0.2258], ["O", 0.8982, 0.5201, 0.8446], ["O", 0.0306, 0.7709, 0.848], ["O", 0.8531, 0.6075, 0.2227], ["O", 0.8989, 0.181, 0.4275], ["B", 0.579, 0.8383, 0.6822], ["B", 0.445, 0.0108, 0.2425], ["N", 0.4656, 0.1452, 0.2286], ["O", 0.7954, 0.2084, 0.4989], ["O", 0.3762, 0.752, 0.5057], ["N", 0.4165, 0.4982, 0.6609], ["B", 0.5321, 0.9269, 0.3509], ["O", 0.458, 0.4628, 0.7567], ["Hf", 0.4111, 0.6358, 0.3769], ["O", 0.6627, 0.9755, 0.6866], ["O", 0.5386, 0.7615, 0.6371], ["O", 0.1072, 0.9555, 0.7384], ["N", 0.2819, 0.9496, 0.6146], ["O", 0.9153, 0.4669, 0.5952], ["N", 0.2601, 0.0703, 0.448], ["N", 0.1538, 0.4004, 0.7393], ["O", 0.3769, 0.646, 0.8206], ["B", 0.8492, 0.5506, 0.749], ["B", 0.2363, 0.818, 0.5942], ["B", 0.4718, 0.4677, 0.5515], ["B", 0.11, 0.4917, 0.7188], ["B", 0.6367, 0.1844, 0.3381], ["B", 0.4633, 0.6792, 0.2306], ["O", 0.0056, 0.4611, 0.3197], ["O", 0.0174, 0.7435, 0.4865], ["N", 0.3788, 0.3627, 0.584], ["O", 0.491, 0.6031, 0.5553], ["B", 0.1261, 0.0225, 0.4706], ["O", 0.5491, 0.973, 0.2412], ["B", 0.3053, 0.0585, 0.862], ["Hf", 0.2743, 0.1339, 0.5835], ["N", 0.4048, 0.1348, 0.832], ["N", 0.159, 0.9763, 0.5214], ["O", 0.3112, 0.9269, 0.261], ["B", 0.1499, 0.826, 0.8741], ["Hf", 0.9039, 0.3298, 0.2616], ["N", 0.1022, 0.3496, 0.2532], ["B", 0.9451, 0.618, 0.4615], ["O", 0.9399, 0.6766, 0.327], ["O", 0.0782, 0.7969, 0.219], ["N", 0.1277, 0.1354, 0.2281], ["O", 0.6972, 0.4893, 0.3744], ["O", 0.3003, 0.5955, 0.4387], ["Hf", 0.3481, 0.0657, 0.3814], ["O", 0.5226, 0.5458, 0.3925], ["O", 0.2023, 0.9697, 0.8882], ["O", 0.3188, 0.3235, 0.2643], ["O", 0.2569, 0.6838, 0.3448], ["B", 0.0539, 0.7706, 0.3452], ["N", 0.0133, 0.0413, 0.4598], ["B", 0.9575, 0.11, 0.4434], ["O", 0.0425, 0.1364, 0.7131], ["B", 0.278, 0.6311, 0.4814], ["B", 0.0979, 0.8235, 0.5225], ["B", 0.5751, 0.486, 0.3627], ["O", 0.5505, 0.1965, 0.3701], ["B", 0.5593, 0.2625, 0.6222], ["O", 0.6356, 0.2194, 0.5957], ["N", 0.1757, 0.8538, 0.3652], ["O", 0.1249, 0.7546, 0.5606], ["O", 0.7644, 0.3565, 0.2194], ["B", 0.5177, 0.3097, 0.5051], ["N", 0.4066, 0.1815, 0.5251], ["N", 0.9616, 0.6519, 0.7703], ["O", 0.6728, 0.252, 0.7878], ["O", 0.8017, 0.3315, 0.4293], ["Hf", 0.1968, 0.5505, 0.2852], ["Hf", 0.4088, 0.8189, 0.8485], ["O", 0.2008, 0.4159, 0.6106], ["O", 0.3624, 0.3917, 0.8587], ["O", 0.3102, 0.8779, 0.7926], ["O", 0.7532, 0.3041, 0.3202], ["O", 0.1108, 0.1638, 0.5991], ["B", 0.4809, 0.6424, 0.6701], ["N", 0.3322, 0.5013, 0.3199], ["N", 0.6786, 0.2016, 0.7046], ["B", 0.5958, 0.5592, 0.2218], ["Hf", 0.3706, 0.2932, 0.8037], ["N", 0.5167, 0.7226, 0.7143], ["O", 0.5571, 0.8168, 0.35], ["B", 0.9632, 0.6469, 0.8226], ["O", 0.2056, 0.6361, 0.7279], ["Hf", 0.4837, 0.774, 0.5632], ["Hf", 0.7704, 0.1644, 0.5673], ["N", 0.0473, 0.5574, 0.2295], ["O", 0.1537, 0.5428, 0.5077], ["O", 0.2293, 0.7688, 0.8829], ["Hf", 0.4827, 0.0761, 0.7658], ["N", 0.4243, 0.1848, 0.6458], ["Hf", 0.5105, 0.3806, 0.6958], ["Hf", 0.1869, 0.8231, 0.7383], ["O", 0.7933, 0.1217, 0.2574], ["B", 0.3847, 0.4157, 0.3033], ["B", 0.3601, 0.0273, 0.6567], ["O", 0.9865, 0.5989, 0.419], ["Hf", 0.1059, 0.5273, 0.5736], ["B", 0.9965, 0.6551, 0.224], ["B", 0.281, 0.8097, 0.363], ["O", 0.5406, 0.8695, 0.8991], ["B", 0.119, 0.2571, 0.7427], ["O", 0.2765, 0.1229, 0.3283], ["N", 0.6186, 0.0514, 0.3228], ["B", 0.0974, 0.2759, 0.5927], ["B", 0.752, 0.4697, 0.2192], ["O", 0.9957, 0.4611, 0.6914], ["B", 0.3027, 0.0761, 0.4963], ["N", 0.3607, 0.9683, 0.7023], ["O", 0.5681, 0.9694, 0.8034], ["B", 0.6598, 0.0459, 0.2729], ["O", 0.6407, 0.4035, 0.6379], ["B", 0.3382, 0.4297, 0.6185], ["O", 0.8196, 0.5143, 0.4819], ["B", 0.7381, 0.3875, 0.4611], ["O", 0.8184, 0.186, 0.6433], ["O", 0.4432, 0.2306, 0.7428], ["N", 0.739, 0.4445, 0.7259], ["Hf", 0.3573, 0.5754, 0.7568], ["O", 0.6034, 0.2973, 0.4722], ["B", 0.1058, 0.0766, 0.7429], ["O", 0.5426, 0.4407, 0.5167], ["O", 0.2852, 0.7203, 0.6008], ["B", 0.171, 0.2719, 0.2476], ["Hf", 0.278, 0.1, 0.2598], ["O", 0.6149, 0.4544, 0.2157], ["O", 0.3497, 0.6792, 0.2332], ["O", 0.5068, 0.4216, 0.3199], ["H", 0.5621, 0.2218, 0.2188], ["H", 0.1107, 0.5678, 0.2013], ["H", 0.0271, 0.0775, 0.2171], ["H", 0.176, 0.8281, 0.2285], ["H", 0.3722, 0.4577, 0.8827], ["H", 0.9045, 0.5243, 0.879], ["H", 0.597, 0.919, 0.9264], ["H", 0.662, 0.0248, 0.8157]]}, "definitions": "The barrier for holes is the channel's valence edge less the insulator's, and that for electrons is the insulator's conduction edge less the channel's. By our own rule, the glass's valence edge passes over one filled level for every 20 anions, which in oxides usually puts it 0.2 to 0.7 eV under the highest, and with nitrogen can put it further. Its conduction edge passes over up to as many empty levels that are spread over fewer than ten atoms.", "run_times": ["r²SCAN and HSE06 on the channel in our DFT code, 2 runs (3 to 12 atoms): 8 to 30 s each on 16 vCPUs (AMD EPYC, Intel Xeon).", "melt, quench and vibrations of the glass with PET-MAD, 6 runs (122 atoms): 2,668 to 2,915 s each on 4 vCPUs (AMD EPYC).", "r²SCAN relaxation of the glass in our DFT code, 6 runs (122 atoms): 206 to 900 s each on 16 vCPUs (AMD EPYC).", "levels of the glass in our DFT code, once with HSE06 and twice with dielectric-dependent PBE0, 6 runs (122 atoms): 377 to 585 s each on 16 vCPUs (AMD EPYC, Intel Xeon).", "melt and quench of the film with PET-MAD, 16 runs (148 atoms): 1,436 to 3,678 s each on 4 vCPUs (AMD EPYC, Intel Xeon).", "relaxation of the sheet on the film with PET-MAD and D3, 16 runs (184 atoms): 449 to 815 s each on 4 vCPUs (AMD EPYC).", "r²SCAN+rVV10 relaxation of the stack in our DFT code, 16 runs (184 atoms): 86 to 371 s each on 16 vCPUs (AMD EPYC, Intel Xeon)."]}